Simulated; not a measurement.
{"formula": "Li3UO4", "space_group": "I4/mmm", "property": "magnetic ground state among collinear orders", "method": {"name": "r²SCAN+U (U = 1 eV on uranium)", "program": "dft", "known_error": "On oxides and halides of Ce and uranium we have tested it on only two measured magnets, which are too few to give its error."}, "notes": ["The moments are spins alone, and a site's is that within a sphere whose radius is about 0.4 of its atom's shortest bond.", "A label such as O2 counts that element's sites, in the structure's order.", "The values with spin–orbit coupling rest on a further run, with no atom moved and the spins started along c. All the others leave it out.", "The moments on uranium are the spins alone, without the orbital moment, which opposes the spin and is usually as large or larger. The real moments on uranium, and their order, may be quite different, or they may vanish.", "In our tests on UO₂, CeO₂ and CeF₃, the gap in r²SCAN+U was about 1 to 3 eV too narrow (against the measured gaps in Chen and Kaltsoyannis, J. Phys. Chem. C 126, 11426, 2022; Lukens et al., Chemical Science, 2023; and Itoh et al., Journal of Luminescence, 2009).", "With spin–orbit coupling a gap in r²SCAN+U is usually too narrow, so it needn't be nearer the real one than the gap without."], "caution": "Some of these results are doubtful; see the notes after them.", "structure": {"cell": {"a": 4.473, "c": 8.368}, "sites": [["Li", "2a", 0, 0, 0], ["Li", "4d", 0, 0.5, 0.25], ["U", "2b", 0, 0, 0.5], ["O", "4c", 0, 0.5, 0], ["O", "4e", 0, 0, 0.2601]], "relaxed_in": "r²SCAN+U (U = 1 eV on uranium)", "starting_structure": "a calculated one from the Materials Project"}, "values": {"magnetic_order": "antiferromagnetic", "kind_of_order_is_decided_in_this_method": true, "net_moment_μB_per_formula_unit": 0.0, "site_moments_μB": {"U": [0.84, -0.84], "O2": [0.04, -0.04]}, "with_spin_orbit": {"sizes_of_spin_moments_μB": {"U": 0.79}}, "without_it_on_the_same_k_points": {"sizes_of_spin_moments_μB": {"U": 0.84}}, "list_of_orders": [{"order": "the ground state's order (spins opposed in all of the U–U pairs at 4.47 Å and half at 5.24 Å)", "energy_meV_per_magnetic_atom": -4.4}, {"order": "spins opposed in half of the U–U pairs at 4.47 Å and half at 5.24 Å", "energy_meV_per_magnetic_atom": -1.9}, {"order": "parallel spins", "energy_meV_per_magnetic_atom": 0}, {"order": "spins opposed in none of the U–U pairs at 4.47 Å and all at 5.24 Å", "energy_meV_per_magnetic_atom": 0.7}]}, "ground_state": {"method": "r²SCAN+U", "program": "dft", "energy_above_hull_meV_per_atom": 0}, "notes_on_the_results": {"notes": ["By their coarse meshes of k-points, the list's energies can be several meV off.", "Spins are opposed in all of the U–U pairs at 4.47 Å and in half at 5.24 Å. The spins form alternating (110) layers, 3.2 Å apart. The pairs that O bridges at over 140° are U–O–U at 4.47 Å (180°), all opposed.", "This is the lowest state found from five collinear starts. The list's distances and energies, per U, are from rougher runs with fewer k-points, on the structure relaxed from parallel spins. With the full k-points, and relaxed only where that promised a gain, this state lies 4.5 meV per U below parallel spins. Relaxing this order promised next to no gain, so its structure is the one to which the parallel start relaxed. The list leaves out the state without moments, which lies at +853.", "The electrons with a U may settle in several states, and this is the lowest that a search found in this cell."]}}